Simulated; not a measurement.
{"material": "Nb₃Pt on Ga₂AsSb(110)", "family": "metallic compounds on III–V and II–VI semiconductors", "design": {"semiconductor": "Ga2AsSb", "face": "(110)", "contact": "Nb3Pt"}, "name": "Nb₃Pt on Ga₂AsSb(110)", "semiconductor": "Ga2AsSb", "semiconductor_face": "(110)", "contact": "Nb3Pt", "contact_structure": "relaxed from COD 1538015", "contact_space_group": "Pm-3n", "spin": "none, so any magnetic order is left out", "terminating_element": null, "segregated_element": null, "method": "Periodic cells of alternating semiconductor and contact, each with two interfaces and its own orientation of the contact, which takes the strain. The learned potential PET-MAD chose each cell's endings and arrangement. Our DFT code then relaxed all but the semiconductor's middle in r²SCAN (PAW, 480 eV). A barrier joins r²SCAN's Fermi level to the bulk's HSE06 band edges through the electrostatic potential in that middle, with spin–orbit coupling in the valence edge. It and the interface energy are means of the cell's two interfaces. The interface energy is against the bulk semiconductor and the strained contact, whose strain energy is the learned potential's, at the chemical potentials given, which are in the middle of any range that is left free, and against the pure element for any added atoms. That with no reservoir has each cell at the potentials that favour it least, of those that the two crystals allow with the difference between the two mixed elements held as given. A relaxation has settled once its forces are under 0.12 eV/Å and the next step promises under 0.03 eV, or once they are under 0.35 eV/Å and two steps have gained under 0.03 eV.", "check_against_measurements": {"summary": "This method failed its comparison with measurements on such contacts. Against 47 published barriers of cleanly laid contacts on III–V crystals, nearly all pure metals and two on an antimony-covered face, it was 0.30 eV off (root mean square), and 0.19 eV too low on average. The difference between two contacts on one crystal was 0.22 eV off, which is worse than the 0.17 eV of predicting none, though the difference between two semiconductors under one metal did beat that. These compounds, the ordered alloys and interface energies are unchecked. So these values are this method's, and aren't known to be a real contact's.", "properties": {}}, "notes": ["with one cell, the barrier is that of the arrangement found, and another search could give a different one", "arsenic's chemical potential is against its layers as r²SCAN relaxed them, which lie much further apart than in grey arsenic", "every interface is clean and at 0 K; the search lets the outer 3 to 4 Å of each crystal mix, which for a reactive metal can take up most or all of the contact, as that may be only 11 Å thick", "the search is short and can miss the lowest arrangement, and the barriers have no image lowering or band bending", "the k-mesh is shifted to leave out the zone's centre, so states at a band's very edge aren't sampled; a negative barrier means that the Fermi level lies in the band, and its size is rough", "VASP supplied the band edges' small steps from the k-mesh to the true extrema, and the spin–orbit shift", "the two mixed elements' chemical potentials differ as the energies of formation of GaAs and GaSb do, or as nearly as the contact allows", "Ga₂AsSb is an ordered crystal, which stands for the alloy with equal parts", "a parent compound's calculated gap is 0.2 to 0.4 eV too narrow, so this crystal's is probably narrower than the real alloy's"], "caution": "Some of these results are doubtful; see the notes after them.", "electron_barrier_eV": 0.13, "hole_barrier_eV": 0.28, "hse06_band_gap_eV": 0.41, "interface_energy_J_per_m2": 0.67, "interface_energy_with_no_reservoir_J_per_m2": 0.75, "values_are": "means over the cells", "cells_without_a_result": 0, "barrier_standard_error_eV": 0.27, "barrier_standard_error_is": "from the difference between a cell's two interfaces", "chemical_potentials_against_the_elements_eV": {"Ga": -0.2, "As": -0.63, "Sb": -0.2, "Nb": -0.3, "Pt": -0.91}, "cells": [{"contact_face": "(110)", "contact_strains_percent": [-1.1, -1.1], "area_angstrom2": 74.0, "formula": "As18Ga37Nb49Pt17Sb18", "electron_barrier_eV": 0.13, "hole_barrier_eV": 0.28, "interface_energy_J_per_m2": 0.67, "rough_electron_barriers_at_the_semiconductors_upper_and_lower_faces_from_the_field_in_its_middle_eV": [0.4, -0.13], "k_mesh": [4, 4, 1], "largest_force_eV_per_angstrom": 0.062, "relaxation_settled": true, "thickest_mixed_layer_angstrom": 1.0, "contact_atoms": 66, "contact_atoms_over_3.6_angstrom_from_the_semiconductors": 40, "structure_from_the_learned_potential": {"lattice_angstrom": [[4.176, 5.905, 0.0], [-8.351, 5.905, 0.0], [-0.447, -2.731, 39.964]], "species": ["Nb", "Nb", "Nb", "Nb", "Nb", "Nb", "Nb", "Nb", "Nb", "Nb", "Nb", "Nb", "Pt", "Pt", "Pt", "Pt", "Ga", "Sb", "Sb", "Nb", "Ga", "Ga", "Sb", "As", "As", "Ga", "Ga", "As", "Ga", "Ga", "Ga", "Ga", "Sb", "Sb", "Sb", "As", "Ga", "As", "Ga", "As", "Ga", "Ga", "Sb", "Ga", "Sb", "Ga", "Sb", "As", "Ga", "As", "Ga", "As", "Ga", "Ga", "Sb", "Ga", "Sb", "Ga", "Sb", "As", "Ga", "As", "Ga", "As", "Ga", "Ga", "Sb", "Ga", "Sb", "Ga", "Sb", "As", "As", "As", "Ga", "Ga", "Ga", "Ga", "Ga", "Sb", "Ga", "Sb", "Sb", "As", "Ga", "Ga", "Pt", "Ga", "Ga", "As", "As", "Nb", "Nb", "Nb", "Nb", "Nb", "Nb", "Nb", "Nb", "Nb", "Nb", "Nb", "Nb", "Pt", "Pt", "Pt", "Pt", "Nb", "Nb", "Nb", "Nb", "Nb", "Nb", "Nb", "Nb", "Nb", "Nb", "Nb", "Nb", "Pt", "Pt", "Pt", "Pt", "Nb", "Nb", "Nb", "Nb", "Nb", "Nb", "Nb", "Nb", "Nb", "Nb", "Nb", "Nb", "Pt", "Pt", "Pt", "Pt"], "cartesian_positions_angstrom": [[-3.853, 10.431, -15.747], [-2.749, 7.489, -15.75], [1.409, 4.556, -15.679], [0.358, 7.424, -15.641], [-5.337, 6.022, -14.888], [-3.283, 4.485, -14.762], [0.873, 1.543, -14.711], [-1.266, 2.985, -14.634], [-1.706, 8.916, -13.932], [-4.853, 9.048, -13.838], [-0.744, 5.912, -13.796], [2.463, 6.008, -13.7], [-3.04, 11.063, -13.103], [-3.391, 6.749, -13.114], [0.834, 3.746, -13.057], [0.758, 8.241, -12.896], [-4.631, 4.677, -12.24], [-5.95, 7.348, -11.922], [-0.845, 1.978, -11.8], [-1.856, 4.581, -11.655], [0.803, 5.75, -11.454], [-4.839, 10.926, -11.398], [-1.563, 7.444, -11.351], [-4.126, 4.637, -9.502], [0.087, 4.529, -9.399], [-2.158, 3.092, -9.458], [-6.322, 8.778, -9.488], [-4.211, 10.143, -9.214], [-1.942, 9.077, -9.295], [-4.157, 5.827, -7.309], [-4.209, 11.684, -7.275], [0.019, 5.83, -7.273], [2.103, 7.412, -7.364], [-6.3, 7.326, -7.315], [-2.059, 7.395, -7.294], [-4.176, 4.429, -5.22], [-2.088, 8.96, -5.22], [-4.176, 10.334, -5.22], [2.088, 3.055, -5.22], [0.0, 4.429, -5.22], [-2.088, 3.055, -5.22], [-4.176, 5.803, -3.132], [-2.088, 7.381, -3.132], [-4.176, 11.708, -3.132], [-6.264, 7.381, -3.132], [0.0, 5.803, -3.132], [2.088, 7.381, -3.132], [-4.176, 4.429, -1.044], [-2.088, 8.96, -1.044], [-4.176, 10.334, -1.044], [2.088, 3.055, -1.044], [0.0, 4.429, -1.044], [-2.088, 3.055, -1.044], [-4.176, 5.803, 1.044], [-2.088, 7.381, 1.044], [-4.176, 11.708, 1.044], [-6.264, 7.381, 1.044], [0.0, 5.803, 1.044], [2.088, 7.381, 1.044], [-4.176, 4.429, 3.132], [-2.088, 8.96, 3.132], [-4.176, 10.334, 3.132], [2.088, 3.055, 3.132], [0.0, 4.429, 3.132], [-2.088, 3.055, 3.132], [-4.176, 5.803, 5.22], [-2.088, 7.381, 5.22], [-4.176, 11.708, 5.22], [-6.264, 7.381, 5.22], [0.0, 5.803, 5.22], [2.088, 7.381, 5.22], [-4.139, 10.277, 7.192], [-0.071, 4.416, 7.228], [-4.143, 4.41, 7.304], [2.052, 3.209, 7.153], [-2.111, 2.948, 7.454], [-2.021, 8.861, 7.479], [-4.233, 11.857, 9.022], [-4.111, 6.05, 9.113], [-6.315, 7.53, 9.179], [-0.073, 5.499, 9.44], [1.999, 7.344, 9.722], [-1.941, 7.392, 9.807], [-3.853, 10.52, 11.09], [-0.292, 3.562, 11.18], [-4.852, 6.222, 11.499], [-6.272, 8.483, 11.612], [0.348, 0.959, 12.464], [-3.763, 8.382, 12.527], [-3.804, 3.921, 12.598], [0.474, 5.689, 12.611], [-2.164, 1.93, 12.862], [-1.184, 7.67, 13.007], [-6.319, 4.692, 13.122], [2.908, 4.717, 13.166], [0.434, 3.286, 14.018], [-1.646, 4.732, 14.046], [-3.725, 6.171, 14.205], [-5.847, 7.646, 14.209], [-3.241, 9.18, 15.027], [4.066, 6.217, 15.028], [-0.129, 9.076, 15.082], [1.017, 6.318, 15.087], [-1.615, 2.567, 15.877], [-1.651, 6.92, 15.927], [-5.85, 5.424, 15.963], [2.506, 4.002, 15.963], [-0.077, 4.744, 16.848], [-4.263, 7.695, 16.902], [0.938, 1.782, 16.881], [-3.233, 4.712, 16.871], [2.534, 6.217, 17.815], [-1.667, 9.132, 17.81], [-3.752, 10.629, 17.811], [0.452, 7.69, 17.815], [-1.136, 3.25, 18.679], [-5.324, 6.196, 18.713], [1.992, 3.269, 18.738], [-2.169, 6.208, 18.702], [0.431, 5.465, 19.648], [-3.751, 8.421, 19.663], [0.436, 1.043, 19.674], [-3.746, 3.996, 19.639], [-2.176, 1.775, 20.591], [-6.35, 4.745, 20.578], [3.034, 4.735, 20.612], [-1.145, 7.672, 20.564], [0.426, 3.25, 21.518], [-3.746, 6.203, 21.486], [-5.838, 7.7, 21.502], [-1.651, 4.71, 21.492], [0.94, 6.202, 22.445], [-3.229, 9.163, 22.433], [-0.097, 0.309, 22.486], [-4.246, 3.276, 22.409], [-1.665, 2.481, 23.378], [-5.852, 5.499, 23.358], [2.518, 4.022, 23.388], [-1.645, 6.95, 23.318]]}, "structure_relaxed_in_r2scan": {"lattice_angstrom": [[4.176, 5.905, 0.0], [-8.351, 5.905, 0.0], [-0.473, -2.733, 39.957]], "species": ["Nb", "Nb", "Nb", "Nb", "Nb", "Nb", "Nb", "Nb", "Nb", "Nb", "Nb", "Nb", "Pt", "Pt", "Pt", "Pt", "Ga", "Sb", "Sb", "Nb", "Ga", "Ga", "Sb", "As", "As", "Ga", "Ga", "As", "Ga", "Ga", "Ga", "Ga", "Sb", "Sb", "Sb", "As", "Ga", "As", "Ga", "As", "Ga", "Ga", "Sb", "Ga", "Sb", "Ga", "Sb", "As", "Ga", "As", "Ga", "As", "Ga", "Ga", "Sb", "Ga", "Sb", "Ga", "Sb", "As", "Ga", "As", "Ga", "As", "Ga", "Ga", "Sb", "Ga", "Sb", "Ga", "Sb", "As", "As", "As", "Ga", "Ga", "Ga", "Ga", "Ga", "Sb", "Ga", "Sb", "Sb", "As", "Ga", "Ga", "Pt", "Ga", "Ga", "As", "As", "Nb", "Nb", "Nb", "Nb", "Nb", "Nb", "Nb", "Nb", "Nb", "Nb", "Nb", "Nb", "Pt", "Pt", "Pt", "Pt", "Nb", "Nb", "Nb", "Nb", "Nb", "Nb", "Nb", "Nb", "Nb", "Nb", "Nb", "Nb", "Pt", "Pt", "Pt", "Pt", "Nb", "Nb", "Nb", "Nb", "Nb", "Nb", "Nb", "Nb", "Nb", "Nb", "Nb", "Nb", "Pt", "Pt", "Pt", "Pt"], "cartesian_positions_angstrom": [[-3.769, 10.429, -15.706], [-2.734, 7.46, -15.756], [1.425, 4.517, -15.67], [0.374, 7.43, -15.631], [-5.285, 6.017, -14.821], [-3.263, 4.444, -14.731], [0.912, 1.547, -14.702], [-1.25, 2.943, -14.613], [-1.675, 8.903, -13.926], [-4.814, 9.042, -13.82], [-0.715, 5.886, -13.778], [2.536, 5.98, -13.786], [-2.988, 11.049, -13.056], [-3.308, 6.737, -13.108], [0.858, 3.735, -13.056], [0.775, 8.179, -12.847], [-4.61, 4.653, -12.184], [-5.929, 7.369, -11.898], [-0.85, 1.964, -11.767], [-1.814, 4.605, -11.628], [0.862, 5.772, -11.469], [-4.821, 10.916, -11.402], [-1.528, 7.456, -11.304], [-4.17, 4.629, -9.473], [0.124, 4.557, -9.409], [-2.181, 3.112, -9.447], [-6.364, 8.737, -9.447], [-4.256, 10.125, -9.212], [-1.989, 9.086, -9.288], [-4.161, 5.831, -7.288], [-4.234, 11.665, -7.279], [0.015, 5.83, -7.274], [2.102, 7.425, -7.372], [-6.315, 7.297, -7.282], [-2.069, 7.396, -7.294], [-4.176, 4.429, -5.22], [-2.088, 8.96, -5.22], [-4.176, 10.334, -5.22], [2.088, 3.055, -5.22], [0.0, 4.429, -5.22], [-2.088, 3.055, -5.22], [-4.176, 5.803, -3.132], [-2.088, 7.381, -3.132], [-4.176, 11.708, -3.132], [-6.264, 7.381, -3.132], [0.0, 5.803, -3.132], [2.088, 7.381, -3.132], [-4.176, 4.429, -1.044], [-2.088, 8.96, -1.044], [-4.176, 10.334, -1.044], [2.088, 3.055, -1.044], [0.0, 4.429, -1.044], [-2.088, 3.055, -1.044], [-4.176, 5.803, 1.044], [-2.088, 7.381, 1.044], [-4.176, 11.708, 1.044], [-6.264, 7.381, 1.044], [0.0, 5.803, 1.044], [2.088, 7.381, 1.044], [-4.176, 4.429, 3.132], [-2.088, 8.96, 3.132], [-4.176, 10.334, 3.132], [2.088, 3.055, 3.132], [0.0, 4.429, 3.132], [-2.088, 3.055, 3.132], [-4.176, 5.803, 5.22], [-2.088, 7.381, 5.22], [-4.176, 11.708, 5.22], [-6.264, 7.381, 5.22], [0.0, 5.803, 5.22], [2.088, 7.381, 5.22], [-4.128, 10.276, 7.185], [-0.086, 4.426, 7.227], [-4.15, 4.388, 7.286], [2.045, 3.242, 7.133], [-2.115, 2.937, 7.449], [-2.027, 8.841, 7.48], [-4.233, 11.877, 8.994], [-4.127, 6.011, 9.122], [-6.298, 7.509, 9.112], [-0.099, 5.516, 9.449], [1.997, 7.342, 9.717], [-1.967, 7.399, 9.803], [-3.842, 10.556, 11.101], [-0.268, 3.544, 11.155], [-4.935, 6.238, 11.482], [-6.278, 8.494, 11.551], [0.408, 0.966, 12.479], [-3.752, 8.374, 12.464], [-3.826, 3.872, 12.538], [0.479, 5.682, 12.594], [-2.133, 1.903, 12.939], [-1.199, 7.637, 13.086], [-6.32, 4.667, 13.156], [2.939, 4.716, 13.195], [0.472, 3.324, 14.006], [-1.646, 4.707, 14.023], [-3.738, 6.126, 14.163], [-5.828, 7.657, 14.228], [-3.27, 9.178, 15.013], [4.091, 6.212, 15.051], [-0.115, 9.099, 15.063], [1.007, 6.298, 15.078], [-1.63, 2.548, 15.915], [-1.628, 6.948, 15.93], [-5.853, 5.411, 16.01], [2.507, 4.003, 16.017], [-0.112, 4.743, 16.844], [-4.238, 7.645, 16.874], [0.939, 1.81, 16.854], [-3.218, 4.723, 16.869], [2.527, 6.217, 17.808], [-1.668, 9.128, 17.814], [-3.752, 10.629, 17.829], [0.444, 7.69, 17.832], [-1.12, 3.24, 18.721], [-5.32, 6.217, 18.735], [2.005, 3.237, 18.746], [-2.172, 6.208, 18.717], [0.438, 5.46, 19.646], [-3.748, 8.426, 19.675], [0.427, 1.02, 19.679], [-3.733, 4.011, 19.631], [-2.191, 1.776, 20.601], [-6.338, 4.726, 20.571], [3.029, 4.737, 20.6], [-1.135, 7.671, 20.569], [0.423, 3.232, 21.505], [-3.743, 6.2, 21.49], [-5.84, 7.682, 21.509], [-1.646, 4.721, 21.493], [0.973, 6.184, 22.476], [-3.208, 9.183, 22.458], [-0.097, 0.265, 22.492], [-4.259, 3.232, 22.43], [-1.645, 2.494, 23.382], [-5.806, 5.511, 23.358], [2.516, 3.963, 23.37], [-1.664, 6.941, 23.308]]}}], "notes_on_the_results": {"notes": ["at electron barriers under 0.19 eV the Fermi level is inside r²SCAN's own conduction band, whose electrons may hold the barrier up", "the search could add or remove atoms at the chemical potentials given, as if from a reservoir, and the interface energy includes what that gained; had the two crystals been their only source, with pure elements left over or the alloy's proportions shifted, the same cells would give 0.75 J/m², or less if those elements reacted in turn"]}, "run_times": ["structure search with the learned potential PET-MAD (139 atoms): 652 s on 16 vCPUs (AMD EPYC).", "r²SCAN relaxation in our DFT code (139 atoms): 362 s on 16 vCPUs (Intel Xeon).", "r²SCAN single point in our DFT code (139 atoms): 905 s on 60 vCPUs (Intel Xeon)."]}